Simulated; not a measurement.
{"series": "Monolayers with Pt on the site of a cation beside a vacancy on the site of an anion", "what_changes": "the host", "about": "These values are gathered from the members' own records, and the series may have further members that aren't given here. A pair of members is compared in the methods that have both. The methods disagree on it if two put it in opposite orders, each by more than any stated margin, and it's otherwise too close to tell if one is within that margin. Signs are counted likewise. A percentage is null where the mean size is within the margin. Agreement between methods doesn't show that they're right.", "quantities": [{"quantity": "the neutral defect's formation energy, with every element from its own phase, in eV", "methods_and_checks": ["Plane-wave DFT, of single defects or pairs in free-standing monolayers, in cells of 72 to 252 sites at Γ, with no spin–orbit coupling. Each charge's lowest shape and spin was searched for, and charged cells are corrected to a lone defect. HSE06, r²SCAN+rVV10 and rev-vdW-DF2 are relaxed on their own lattices. The screened hybrid, whose exact exchange follows the sheet's screening, is a single point on HSE06's structure. X_Y is X on a site of Y, v a vacancy, ad an adatom and i an interstitial. The levels missed their lab check, by about 15% of the gap against 12 that were measured on substrates, and ordered those no better than chance. HSE06's type of doping was right in 24 of 26 cases. No formation energy was checked against a measurement."], "members": [{"member": "Pt_Mo–v_S in MoS₂", "note": "Its reservoir is a metal that HSE06 suits poorly.", "HSE06": 5.87, "r²SCAN+rVV10": 5.98, "rev-vdW-DF2": 5.83}, {"member": "Pt_W–v_Se in WSe₂", "note": "Its reservoir is a metal that HSE06 suits poorly.", "HSE06": 4.92, "r²SCAN+rVV10": 4.95, "rev-vdW-DF2": 4.74}, {"member": "Pt_Mo–v_Se in MoSe₂", "note": "Its reservoir is a metal that HSE06 suits poorly.", "HSE06": 4.83, "r²SCAN+rVV10": 5.0, "rev-vdW-DF2": 4.79}, {"member": "Pt_Mo–v_Te in MoTe₂", "note": "Its reservoir is a metal that HSE06 suits poorly.", "HSE06": 2.49, "r²SCAN+rVV10": 2.76, "rev-vdW-DF2": 2.84}, {"member": "Pt_Pd–v_Se in PdSe₂", "note": "Its reservoir is a metal that HSE06 suits poorly. In HSE06 at the charges 0 and +1 the empty site lies about 3.7 Å from the Pt's, and not among its nearest at 2.4 Å, so the pair's name fits loosely.", "HSE06": 2.33, "r²SCAN+rVV10": 2.2, "rev-vdW-DF2": 2.04}, {"member": "Pt_Pd–v_S in PdS₂", "note": "Its reservoir is a metal that HSE06 suits poorly. In HSE06 at the charges 0 and +1 the empty site lies about 3.4 Å from the Pt's, and not among its nearest at 2.3 Å, so the pair's name fits loosely.", "HSE06": 2.21, "r²SCAN+rVV10": 2.1, "rev-vdW-DF2": 2.02}], "agreement": {"margin": 0.1, "all methods": {"on_each_member's_sign": {"agree": 6, "disagree": 0}, "on_each_pair's_order": {"agree": 13, "disagree": 0, "too_close_to_tell": 2}}, "r²SCAN+rVV10 against HSE06": {"on_each_member's_sign": {"agree": 6, "disagree": 0}, "on_each_pair's_order": {"agree": 13, "disagree": 0, "too_close_to_tell": 2}, "mean_difference": 0.0567, "mean_absolute_difference_as_percent_of_the_mean_size": 3.6, "mean_absolute_difference_in_changes_between_members_as_percent_of_their_mean_size": 10.3}, "rev-vdW-DF2 against HSE06": {"on_each_member's_sign": {"agree": 6, "disagree": 0}, "on_each_pair's_order": {"agree": 13, "disagree": 0, "too_close_to_tell": 2}, "mean_difference": -0.065, "mean_absolute_difference_as_percent_of_the_mean_size": 4.8, "mean_absolute_difference_in_changes_between_members_as_percent_of_their_mean_size": 13.3}}}, {"quantity": "the (+1/0) level, in eV above the middle of each method's own gap", "methods_and_checks": ["Plane-wave DFT, of single defects or pairs in free-standing monolayers, in cells of 72 to 252 sites at Γ, with no spin–orbit coupling. Each charge's lowest shape and spin was searched for, and charged cells are corrected to a lone defect. HSE06, r²SCAN+rVV10 and rev-vdW-DF2 are relaxed on their own lattices. The screened hybrid, whose exact exchange follows the sheet's screening, is a single point on HSE06's structure. X_Y is X on a site of Y, v a vacancy, ad an adatom and i an interstitial. The levels missed their lab check, by about 15% of the gap against 12 that were measured on substrates, and ordered those no better than chance. HSE06's type of doping was right in 24 of 26 cases. No formation energy was checked against a measurement."], "members": [{"member": "Pt_Mo–v_S in MoS₂", "note": "HSE06's gap is 2.22 eV.", "HSE06": -0.5, "screened hybrid": -0.49, "r²SCAN+rVV10": -0.54, "rev-vdW-DF2": -0.56}, {"member": "Pt_W–v_Se in WSe₂", "note": "HSE06's gap is 2.08 eV.", "HSE06": -0.64, "screened hybrid": -0.6, "r²SCAN+rVV10": -0.6, "rev-vdW-DF2": -0.64}, {"member": "Pt_Mo–v_Se in MoSe₂", "note": "HSE06's gap is 1.98 eV.", "HSE06": -0.52, "screened hybrid": -0.47, "r²SCAN+rVV10": -0.5, "rev-vdW-DF2": -0.54}, {"member": "Pt_Mo–v_Te in MoTe₂", "note": "HSE06's gap is 1.57 eV.", "HSE06": -0.47, "screened hybrid": -0.37, "r²SCAN+rVV10": -0.36, "rev-vdW-DF2": -0.25}, {"member": "Pt_Pd–v_Se in PdSe₂", "note": "HSE06's gap is 2.21 eV. In HSE06 at the charges 0 and +1 the empty site lies about 3.7 Å from the Pt's, and not among its nearest at 2.4 Å, so the pair's name fits loosely.", "HSE06": -1.08, "screened hybrid": -1.05, "r²SCAN+rVV10": -1.01, "rev-vdW-DF2": -0.95}, {"member": "Pt_Pd–v_S in PdS₂", "note": "HSE06's gap is 2.19 eV. At the charge +1 the same atoms were 0.7 eV lower as another defect, in r²SCAN+rVV10's rough search, though against the neutral state the counted one then gained most of that in the main cell. In HSE06 at the charges 0 and +1 the empty site lies about 3.4 Å from the Pt's, and not among its nearest at 2.3 Å, so the pair's name fits loosely.", "HSE06": -1.16, "screened hybrid": -1.09, "r²SCAN+rVV10": -1.02, "rev-vdW-DF2": -0.97}], "agreement": {"margin": 0.1, "all methods": {"on_each_member's_sign": {"agree": 6, "disagree": 0}, "on_each_pair's_order": {"agree": 9, "disagree": 0, "too_close_to_tell": 6}}, "screened hybrid against HSE06": {"on_each_member's_sign": {"agree": 6, "disagree": 0}, "on_each_pair's_order": {"agree": 11, "disagree": 0, "too_close_to_tell": 4}, "mean_difference": 0.05, "mean_absolute_difference_as_percent_of_the_mean_size": 6.9, "mean_absolute_difference_in_changes_between_members_as_percent_of_their_mean_size": 10.9}, "r²SCAN+rVV10 against HSE06": {"on_each_member's_sign": {"agree": 6, "disagree": 0}, "on_each_pair's_order": {"agree": 9, "disagree": 0, "too_close_to_tell": 6}, "mean_difference": 0.0567, "mean_absolute_difference_as_percent_of_the_mean_size": 9.6, "mean_absolute_difference_in_changes_between_members_as_percent_of_their_mean_size": 22.6}, "rev-vdW-DF2 against HSE06": {"on_each_member's_sign": {"agree": 6, "disagree": 0}, "on_each_pair's_order": {"agree": 9, "disagree": 0, "too_close_to_tell": 6}, "mean_difference": 0.0767, "mean_absolute_difference_as_percent_of_the_mean_size": 14.2, "mean_absolute_difference_in_changes_between_members_as_percent_of_their_mean_size": 40.7}}}, {"quantity": "the (0/-1) level, in eV above the middle of each method's own gap", "methods_and_checks": ["Plane-wave DFT, of single defects or pairs in free-standing monolayers, in cells of 72 to 252 sites at Γ, with no spin–orbit coupling. Each charge's lowest shape and spin was searched for, and charged cells are corrected to a lone defect. HSE06, r²SCAN+rVV10 and rev-vdW-DF2 are relaxed on their own lattices. The screened hybrid, whose exact exchange follows the sheet's screening, is a single point on HSE06's structure. X_Y is X on a site of Y, v a vacancy, ad an adatom and i an interstitial. The levels missed their lab check, by about 15% of the gap against 12 that were measured on substrates, and ordered those no better than chance. HSE06's type of doping was right in 24 of 26 cases. No formation energy was checked against a measurement."], "members": [{"member": "Pt_Mo–v_S in MoS₂", "note": "HSE06's gap is 2.22 eV.", "HSE06": 0.78, "screened hybrid": 0.83, "r²SCAN+rVV10": 0.76, "rev-vdW-DF2": 0.78}, {"member": "Pt_W–v_Se in WSe₂", "note": "HSE06's gap is 2.08 eV. At the charge -1, r²SCAN+rVV10 has another shape or spin than HSE06, and rev-vdW-DF2 starts from that.", "HSE06": 0.62, "screened hybrid": 0.62, "r²SCAN+rVV10": 0.57, "rev-vdW-DF2": 0.46}, {"member": "Pt_Mo–v_Se in MoSe₂", "note": "HSE06's gap is 1.98 eV.", "HSE06": 0.52, "screened hybrid": 0.59, "r²SCAN+rVV10": 0.57, "rev-vdW-DF2": 0.6}, {"member": "Pt_Mo–v_Te in MoTe₂", "note": "HSE06's gap is 1.57 eV.", "HSE06": 0.13, "screened hybrid": 0.12, "r²SCAN+rVV10": 0.16, "rev-vdW-DF2": 0.18}, {"member": "Pt_Pd–v_Se in PdSe₂", "note": "HSE06's gap is 2.21 eV. In HSE06 at the charges 0 and +1 the empty site lies about 3.7 Å from the Pt's, and not among its nearest at 2.4 Å, so the pair's name fits loosely.", "HSE06": 0.76, "screened hybrid": 0.74, "r²SCAN+rVV10": 0.67, "rev-vdW-DF2": 0.65}, {"member": "Pt_Pd–v_S in PdS₂", "note": "HSE06's gap is 2.19 eV. At the charge -1 the same atoms were 0.2 eV lower as another defect, in HSE06, which isn't counted. In HSE06 at the charges 0 and +1 the empty site lies about 3.4 Å from the Pt's, and not among its nearest at 2.3 Å, so the pair's name fits loosely.", "HSE06": 1.07, "screened hybrid": 1.07, "r²SCAN+rVV10": 0.98, "rev-vdW-DF2": 0.91}], "agreement": {"margin": 0.1, "all methods": {"on_each_member's_sign": {"agree": 6, "disagree": 0}, "on_each_pair's_order": {"agree": 11, "disagree": 0, "too_close_to_tell": 4}}, "screened hybrid against HSE06": {"on_each_member's_sign": {"agree": 6, "disagree": 0}, "on_each_pair's_order": {"agree": 13, "disagree": 0, "too_close_to_tell": 2}, "mean_difference": 0.015, "mean_absolute_difference_as_percent_of_the_mean_size": 3.9, "mean_absolute_difference_in_changes_between_members_as_percent_of_their_mean_size": 11.2}, "r²SCAN+rVV10 against HSE06": {"on_each_member's_sign": {"agree": 6, "disagree": 0}, "on_each_pair's_order": {"agree": 11, "disagree": 0, "too_close_to_tell": 4}, "mean_difference": -0.0283, "mean_absolute_difference_as_percent_of_the_mean_size": 8.5, "mean_absolute_difference_in_changes_between_members_as_percent_of_their_mean_size": 19.4}, "rev-vdW-DF2 against HSE06": {"on_each_member's_sign": {"agree": 6, "disagree": 0}, "on_each_pair's_order": {"agree": 12, "disagree": 0, "too_close_to_tell": 3}, "mean_difference": -0.05, "mean_absolute_difference_as_percent_of_the_mean_size": 14.4, "mean_absolute_difference_in_changes_between_members_as_percent_of_their_mean_size": 34.5}}}]}